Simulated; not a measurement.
{"fragment": "EtCpH", "formula": "C7H10", "abbreviations": {"EtCpH": "1-ethylcyclopentadiene, C7H10"}, "face": "Ni(111)", "about": "Part of a network of reactions for the thermal atomic layer deposition of Ni on itself. The slab was cut from the crystal at rev-vdW-DF2's lattice (a = 3.497 Å), and is 6.1 Å thick, with its lowest 50% of atoms held. It's a magnet in rev-vdW-DF2, with up to 0.7 μB on an atom, and the learned potentials that proposed its structures take no spin. In rev-vdW-DF2's tests of this slab with Cl, CO and an adatom, a finer k-mesh than the energies' moved an energy of adsorption by up to 0.01 eV (0.8%), a wider cell (where the site was the same) by 0.007 eV (0.4%), and more held layers by 0.01 eV (0.6%), where the percentages are of those energies' mean size. r²SCAN+rVV10 makes the clean slab a stronger magnet than rev-vdW-DF2 does (0.81 μB an atom against 0.65), and can stand apart on it: counted from CH₄ and H₂, it puts a C atom 0.48 eV higher, against at most 0.13 on the pure metals without spin.", "method": "Plane-wave PAW DFT. rev-vdW-DF2 made the structures and vibrations, from starts that learned potentials proposed, and r²SCAN+rVV10, optB88-vdW and RPBE are single points on those structures. optB88-vdW is close kin to rev-vdW-DF2, so their agreement shows little, and RPBE has no dispersion, so it binds large fragments too weakly. A star marks what is adsorbed. Each fragment is alone in its cell on a clean face, where a film that grows is crowded and rough. Energies are electronic, with no zero-point energy unless they say so. The slab is Ni64, with its lowest 32 atoms held, in a cell of 0.85 nm² by 25 Å, with a dipole correction. Its k-mesh is 2×2 shifted for structures and 3×3 shifted for energies, which are extrapolated from a Gaussian smearing of 0.2 eV. Each energy had a search for lower electronic states. rev-vdW-DF2's also tested for a magnet, and the other methods have spin only where it found one. Free molecules and solids were relaxed in rev-vdW-DF2 too, in cells and meshes of their own, and each method has one cutoff for them and the slab. Atoms count as bonded within 1.22 times the sum of their covalent radii plus 0.1 Å, and hollows of different stacking aren't told apart. Wavenumbers are with the slab held still, so by the reduced mass the stretch of a bond to one of its atoms is too low, by up to about half where that atom is much the lighter.", "search": "The learned potential PET-MAD relaxed 112 starts, which were made by docking it at random sites. It then tried 96 changes to the lowest. Another learned potential relaxed 144 more starts. DFT relaxed 5 of the proposed structures.", "known_errors": ["Against 9 binding energies of H, O and small molecules on Ru, Rh and Ir, derived from measurements, the mean absolute error was 0.33 eV (29% of the mean size) in rev-vdW-DF2, 0.49 (43%) in r²SCAN+rVV10, 0.33 (29%) in optB88-vdW and 0.29 (25%) in RPBE. In rev-vdW-DF2, all of them were too strong. RPBE's error is mostly that of NH₃ and two alkanes, which it binds too weakly or not at all. In rev-vdW-DF2, 7 differences between them of over 0.2 eV (0.61 on average) were 25% off, and 100% had the right sign. So rev-vdW-DF2 missed our pass mark (0.2 eV and 25%, with differences under 50% off and 85% right in sign). Trends between faces are barely tested. No measured case had a halogen, a precursor or a large ligand, or was on Mo or a compound.", "A random 75 early fragments were searched again, about three times as hard and from another seed. In rev-vdW-DF2 that found a state over 0.1 eV lower (3% of a mean formation energy) in 6 of them, by at most 0.8 eV. The larger ones among them had had about 50 to 65 starts on PET-MAD, where later ones have 112."], "first_starts_that_became_something_else_on_PET-MAD": {"cyclo[C(CH2CH3)CCCHCH2]* + 2 H*": 4, "cyclo[C(CH2CH3)CH2CCHCH]* + H*": 2, "CH3CH2C(C)CH2CHCH* + H*": 1}, "adsorption_energy_eV": {"reaction": "EtCpH(g) → EtCpH*", "rev-vdW-DF2": -1.79, "r²SCAN+rVV10": -1.96, "optB88-vdW": -1.73, "RPBE": 0.06, "range": "2.02 eV, 146% of their mean size (0.23 eV without RPBE)", "signs": "differ, but only by RPBE's"}, "formation_energy_eV": {"reaction": "7 CH4(g) → EtCpH* + 9 H2(g)", "rev-vdW-DF2": 5.32, "r²SCAN+rVV10": 6.06, "optB88-vdW": 5.35, "RPBE": 8.01, "range": "2.69 eV, 43% of their mean size (0.74 eV without RPBE)", "signs": "agree"}, "desorption": {"about": "Whole, by detailed balance with an ideal gas, assuming that every collision sticks with no barrier, on 15 sites a nm². It may react sooner. The adsorbate's atoms vibrate harmonically on a rigid slab, with imaginary modes and those under 50 cm⁻¹ raised to that, which understates the entropy of what is loosely bound.", "°C": [200, 300, 400], "rev-vdW-DF2_zero_point_change_on_adsorbing_eV": -0.04, "free_energy_of_adsorption_at_10_Pa_eV": {"rev-vdW-DF2": [-0.43, -0.14, 0.15], "r²SCAN+rVV10": [-0.6, -0.31, -0.02], "optB88-vdW": [-0.37, -0.08, 0.2]}, "log10_rate_constant_per_s": {"rev-vdW-DF2": [-0.6, 2.7, 4.9], "r²SCAN+rVV10": [-2.4, 1.2, 3.7], "optB88-vdW": [0.0, 3.2, 5.4], "range": [2.4, 2.0, 1.7]}, "unbound_at_this_structure_or_too_weakly_bound_for_a_rate_in": ["RPBE"]}, "in_rev-vdW-DF2": {"bonded": "C to 1 Ni (×4)", "bonds_to_the_slab_Å": {"C8–Ni(s)": [2.02], "C9–Ni(s)": [2.03], "C11–Ni(s)": [2.12], "C13–Ni(s)": [2.0]}, "own_bonds_Å": {"C1–C5": 1.52, "C5–C8": 1.52, "C8–C9": 1.48, "C9–C11": 1.47, "C11–C13": 1.44, "C8–C15": 1.53, "C13–C15": 1.51}, "bader_charge_e": -0.27, "bader_charges_e": {"C1": 0.01, "C5": 0.05, "C8": -0.09, "C9": -0.14, "C11": -0.15, "C13": -0.11, "C15": 0.03}, "work_function_eV": {"clean": 5.33, "with_it": 4.16}, "d_band_centre_of_the_bonded_atoms_when_clean_eV": -1.46, "moment_of_the_cell_μB": {"clean": 41.45, "with_it": 39.98}, "largest_move_of_a_slab_atom_Å": 0.19, "wavenumbers_cm-1": "51 76 86 123 146 208 245 250 292 344 411 440 532 606 709 729 743 779 817 886 897 936 937 956 1021 1029 1037 1089 1100 1153 1209 1242 1256 1276 1315 1323 1354 1399 1407 1427 1437 2805 2843 2852 2865 2917 2970 2972 3002 3006 3057", "poses_and_their_eV_above_it_on_the_structures_mesh": [["C to 1 Ni (×4)", 0.0], ["C to 1 Ni (×4)", 0.02]], "structure_Å": "C1 0.00 0.00 3.26; H2 0.33 -0.84 3.88; H3 0.55 -0.06 2.30; H4 0.30 0.93 3.76; C5 -1.51 -0.05 3.02; H6 -1.79 -1.03 2.58; H7 -2.02 0.00 4.01; C8 -2.07 1.07 2.17; C9 -3.53 1.10 1.97; H10 -4.17 0.32 2.41; C11 -3.96 2.51 1.92; H12 -4.99 2.82 2.16; C13 -2.82 3.36 2.08; H14 -2.92 4.39 2.44; C15 -1.67 2.50 2.58; H16 -0.67 2.81 2.23; H17 -1.64 2.55 3.69; Ni(s) -1.80 0.88 0.18; Ni(s) -4.25 0.89 0.08; Ni(s) -3.06 3.14 0.11"}, "run_times": ["a search for a fragment's poses with the learned potential PET-MAD (81 atoms): 644 s on 16 vCPUs (Intel Xeon).", "relaxations with a learned potential, and not DFT (81 atoms): 25 s on one shared H100.", "rev-vdW-DF2 relaxation of a slab, 6 runs (64 to 81 atoms): 78 to 852 s each on 16 vCPUs (AMD EPYC, Intel Xeon).", "rev-vdW-DF2 single point on a slab, with a search for lower electronic states, 3 runs (64 to 81 atoms): 123 to 237 s each on 16 vCPUs (AMD EPYC, Intel Xeon).", "r²SCAN+rVV10 single point on a slab, with a search for lower electronic states, 2 runs (64 to 81 atoms): 859 to 1,798 s each on 16 vCPUs (AMD EPYC, Intel Xeon).", "optB88-vdW single point on a slab, with a search for lower electronic states, 2 runs (64 to 81 atoms): 463 to 667 s each on 16 vCPUs (Intel Xeon).", "RPBE single point on a slab, with a search for lower electronic states, 2 runs (64 to 81 atoms): 169 to 187 s each on 16 vCPUs (AMD EPYC, Intel Xeon).", "rev-vdW-DF2 force constants of an adsorbate by finite differences in the DFT code, 3 runs (81 atoms): 915 to 1,192 s each on 16 vCPUs (AMD EPYC, Intel Xeon)."]}